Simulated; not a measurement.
{"material": "A free film of tetragonal (P4₂/nmc) ZrO2 with (101) faces, 6 layers of cations thick, at its crystal's own lattice, bare, doped with 1 × (1 Nb for Zr and 1 N for O) in the cell", "series": ["A free film of tetragonal (P4₂/nmc) ZrO2 with (101) faces, 6 layers of cations thick, at its crystal's own lattice, bare, doped with 1 × (a dopant's neutral group) in the cell. What changes is the dopant.", "A free film of a compound in the phase tetragonal (P4₂/nmc) with (101) faces, 6 layers of cations thick, at its crystal's own lattice, bare, doped with 1 × (1 Nb for the host's cation and 1 N for O) in the cell. What changes is the compound.", "A free film of ZrO2, 6 layers of cations thick, with 4 in each, at its crystal's own lattice, doped with 1 × (1 Nb for Zr and 1 N for O) in the cell. What changes is the phase and its face."], "method": "Plane-wave PAW DFT in VASP 6.6.1, with static nuclei and a 600 eV cutoff, on a neutral periodic film of Zr23NbO47N with 14 Å of vacuum and a dipole correction. It was cut from the crystal's r²SCAN+rVV10 structure (indexed on a cell of 3.595, 3.595 and 5.204 Å at 90.0°, 90.0° and 90.0°), with a face of 7.189 × 7.275 Å at 60.4°. Energies are on a 1×2 k-mesh that is shifted off Γ. Levels are on a 2×2 one with Γ, which can miss a band's edge, and so are HSE06's energies, as differences from r²SCAN+rVV10's. One-shot HSE06 is HSE06's energy and levels on r²SCAN+rVV10's orbitals, without self-consistency. There is no vibrational energy, substrate or electrode. The cell has 24 cation sites, 4 in each layer, so the dopants aren't dilute. At each depth the learned potential PET-MAD, with an electrostatic term of ours, searched their sites and surroundings, from the undoped film's r²SCAN+rVV10 structure. The dopants stay in the named layers of cations, or for an anion beside them, and anything that only balances their charge may lie about a layer further. The middle is only 2 layers under a face's, so it isn't the bulk. It is both central layers, which dopants may share, so the sign of the vacuum's step there can depend on which the search took. r²SCAN+rVV10 relaxed the lowest few, with every atom free and steps from PET-MAD, and the other functionals' values are single points on the lowest that keeps the phase, or failing that the lowest. For the solution energy the undoped film takes up 1 cation of monoclinic NbON and gives off 1 cation of monoclinic ZrO2. By our own mark, a doped film keeps its phase if the bonds of the half of its cations that lie furthest from the dopants are, as vectors, within 0.16 Å of the undoped film's on average.", "known_errors": ["r²SCAN+rVV10's segregation energies, against 4 estimated from annealed surfaces (Y in ZrO2 and Al2O3, Ca in MgO and Mg in Al2O3): 143% off on average (our mark is 50%), and 3 are too large in size; 4 of 4 have the right sign. This missed our marks. Their trends across dopants, and the solution energies, are unchecked.", "The crystals' ionisation energies in HSE06, one-shot or self-consistent, against 9 from photoemission on oxides and GaN: 7% off on average (our mark is 10%), and 3 are too large in size; the changes between them are 71% off (mark 50%), and 24 of 27 go the right way. This missed our marks.", "A search with twice the effort, from another seed, found a lower form, by over 0.05 eV a cell, in 3 of 35 of the dopants' depths that keep their phase. The largest gain was 1.05 eV a cell, or 70% of their mean solution energy.", "In PBEsol, Quantum ESPRESSO's energies for each area differ from VASP's by 1.1% on average, in 82 of our bare films.", "On average over the 319 of our bare ZrO2 films that had both, one-shot HSE06 differs from self-consistent HSE06 by 0.2% in the energy for each area, +0.05 eV (+0.6%) in the ionisation energy and +0.12 eV (+2.4%) in the gap.", "A dopant's own empty level may be further off. One-shot gaps are wider than self-consistent ones by 10% in TiO2, 32% in CeO2, and within 5% of them in our other compounds that had both.", "A doped film often has several nearly tied forms, and which is lowest can change the vacuum's step by 1 eV, or as much as its whole size."], "thickness_at_the_crystal's_density_nm": 1.77, "segregation_energy_eV_per_Nb": {"about": "The film's energy with the dopants there, over that with them in its middle.", "in the top layer": {"r²SCAN+rVV10": -0.237, "r²SCAN": -0.257, "PBEsol": -0.277, "LDA": -0.275, "one-shot HSE06": -0.298, "methods_agree_on_the_sign": "yes"}, "in the second layer": {"r²SCAN+rVV10": -0.114, "r²SCAN": -0.126, "PBEsol": -0.155, "LDA": -0.151, "one-shot HSE06": -0.181, "methods_agree_on_the_sign": "yes"}}, "about_the_edges": "Against the vacuum beside each face. The film's own edges are its last filled and first empty levels, wherever in the film they lie.", "the_undoped_film's_own_edges_eV": {"r²SCAN+rVV10": {"top": {"ionisation_energy": 7.14, "electron_affinity": 2.93}, "bottom": {"ionisation_energy": 7.14, "electron_affinity": 2.93}, "gap": 4.21}, "one-shot HSE06": {"top": {"ionisation_energy": 7.88, "electron_affinity": 2.45}, "bottom": {"ionisation_energy": 7.88, "electron_affinity": 2.45}, "gap": 5.44}}, "about_the_sites": "Coordinations are Hoppe's effective ones, with their weighted bond lengths, and charges are Bader's.", "with_the_dopants": {"in the top layer": {"search": "PET-MAD relaxed 575 starts, of which 3 left the phase, and r²SCAN+rVV10 relaxed 3. Of PET-MAD's starts, 3 came from the forms that like dopants or hosts take. The others ended +0.00 and +0.08 eV from this one.", "r²SCAN+rVV10_change_in_the_bonds_far_from_them_A": 0.01, "that_change_in_each_layer_from_the_top_A": [0.22, 0.13, 0.03, 0.01, 0.01, 0.02], "solution_energy_eV_per_Nb": {"r²SCAN+rVV10": 0.346, "r²SCAN": 0.29, "PBEsol": 0.341, "LDA": 0.43, "one-shot HSE06": 0.296, "methods_agree_on_the_sign": "yes"}, "change_from_the_undoped_film_in_the_top's_vacuum_over_the_bottom's_eV": {"r²SCAN+rVV10": -0.11, "r²SCAN": -0.11, "PBEsol": -0.1, "LDA": -0.1}, "the_film's_own_edges_eV": {"r²SCAN+rVV10": {"top": {"ionisation_energy": 6.81, "electron_affinity": 2.82}, "bottom": {"ionisation_energy": 6.92, "electron_affinity": 2.93}, "gap": 3.98}, "one-shot HSE06": {"top": {"ionisation_energy": 7.46, "electron_affinity": 2.34}, "bottom": {"ionisation_energy": 7.57, "electron_affinity": 2.45}, "gap": 5.12}}, "r²SCAN+rVV10_sites": [{"what": "Nb", "depth_under_the_top_layer_A": 0.0, "coordination": 4.2, "bond_A": 1.934, "bader_charge_e": 2.69}, {"what": "N", "depth_under_the_top_layer_A": 1.94, "distances_to_those_before_A": [1.95], "as": "1 N on 4 cations at 2.17 Å, -1.60 e"}]}, "in the second layer": {"search": "PET-MAD relaxed 576 starts, of which 9 left the phase, and r²SCAN+rVV10 relaxed 3. Of PET-MAD's starts, 4 came from the forms that like dopants or hosts take. The others ended +0.00 and +0.01 eV from this one.", "r²SCAN+rVV10_change_in_the_bonds_far_from_them_A": 0.03, "that_change_in_each_layer_from_the_top_A": [0.27, 0.16, 0.09, 0.04, 0.02, 0.05], "solution_energy_eV_per_Nb": {"r²SCAN+rVV10": 0.469, "r²SCAN": 0.421, "PBEsol": 0.463, "LDA": 0.554, "one-shot HSE06": 0.413, "methods_agree_on_the_sign": "yes"}, "change_from_the_undoped_film_in_the_top's_vacuum_over_the_bottom's_eV": {"r²SCAN+rVV10": -0.01, "r²SCAN": -0.01, "PBEsol": -0.01, "LDA": -0.01}, "the_film's_own_edges_eV": {"r²SCAN+rVV10": {"top": {"ionisation_energy": 7.14, "electron_affinity": 3.49}, "bottom": {"ionisation_energy": 7.15, "electron_affinity": 3.5}, "gap": 3.64}, "one-shot HSE06": {"top": {"ionisation_energy": 7.77, "electron_affinity": 2.97}, "bottom": {"ionisation_energy": 7.78, "electron_affinity": 2.98}, "gap": 4.8}}, "r²SCAN+rVV10_sites": [{"what": "Nb", "depth_under_the_top_layer_A": 2.86, "coordination": 4.3, "bond_A": 1.949, "bader_charge_e": 2.72}, {"what": "N", "depth_under_the_top_layer_A": 2.3, "distances_to_those_before_A": [1.89], "as": "1 N on 4 cations at 2.17 Å, -1.54 e"}]}, "in the middle": {"search": "PET-MAD relaxed 575 starts, of which 164 left the phase, and r²SCAN+rVV10 relaxed 3. Of PET-MAD's starts, 3 came from the forms that like dopants or hosts take. The others ended +0.02 and +0.03 eV from this one.", "r²SCAN+rVV10_change_in_the_bonds_far_from_them_A": 0.05, "that_change_in_each_layer_from_the_top_A": [0.04, 0.07, 0.14, 0.09, 0.04, 0.06], "solution_energy_eV_per_Nb": {"r²SCAN+rVV10": 0.583, "r²SCAN": 0.547, "PBEsol": 0.618, "LDA": 0.705, "one-shot HSE06": 0.594, "methods_agree_on_the_sign": "yes"}, "change_from_the_undoped_film_in_the_top's_vacuum_over_the_bottom's_eV": {"r²SCAN+rVV10": 0.07, "r²SCAN": 0.07, "PBEsol": 0.06, "LDA": 0.06}, "the_film's_own_edges_eV": {"r²SCAN+rVV10": {"top": {"ionisation_energy": 7.13, "electron_affinity": 3.46}, "bottom": {"ionisation_energy": 7.06, "electron_affinity": 3.39}, "gap": 3.67}, "one-shot HSE06": {"top": {"ionisation_energy": 7.85, "electron_affinity": 2.94}, "bottom": {"ionisation_energy": 7.79, "electron_affinity": 2.87}, "gap": 4.91}}, "r²SCAN+rVV10_sites": [{"what": "Nb", "depth_under_the_top_layer_A": 5.75, "coordination": 4.3, "bond_A": 1.955, "bader_charge_e": 2.71}, {"what": "N", "depth_under_the_top_layer_A": 3.88, "distances_to_those_before_A": [1.87], "as": "1 N on 4 cations at 2.18 Å, -1.54 e"}]}}, "r²SCAN+rVV10_structure_with_the_dopants_in_the_top_layer": {"cell_A": [[7.189, 0.0, 0.0], [3.595, 6.325, 0.0], [0.0, 0.0, 30.5]], "fractional_positions": {"O": "0.6142 0.2747 0.7712; 0.0930 0.3164 0.7618; 0.1142 0.7224 0.7610; 0.6654 0.7225 0.7610; 0.2800 0.9420 0.7344; 0.7670 0.9678 0.7166; 0.3354 0.3953 0.7100; 0.7716 0.3955 0.7100; 0.4304 0.6416 0.6720; 0.9866 0.0564 0.6673; 0.4587 0.0565 0.6673; 0.6085 0.2847 0.6260; 0.1087 0.2841 0.6212; 0.1312 0.7300 0.6142; 0.6411 0.7301 0.6141; 0.7743 0.9541 0.5753; 0.2767 0.9488 0.5742; 0.8039 0.3897 0.5661; 0.3080 0.3897 0.5661; 0.9441 0.6134 0.5271; 0.4416 0.6184 0.5261; 0.4729 0.0517 0.5174; 0.9779 0.0518 0.5174; 0.6125 0.2774 0.4790; 0.1113 0.2798 0.4781; 0.1432 0.7127 0.4692; 0.6458 0.7128 0.4692; 0.2809 0.9402 0.4304; 0.7804 0.9412 0.4300; 0.8112 0.3767 0.4206; 0.3145 0.3767 0.4206; 0.4501 0.6019 0.3815; 0.9503 0.6012 0.3815; 0.4804 0.0405 0.3728; 0.9810 0.0406 0.3727; 0.6185 0.2653 0.3324; 0.1181 0.2663 0.3323; 0.1475 0.7063 0.3242; 0.6482 0.7062 0.3241; 0.2865 0.9283 0.2864; 0.7865 0.9285 0.2863; 0.8182 0.3658 0.2781; 0.3186 0.3661 0.2781; 0.9557 0.5909 0.2355; 0.4557 0.5911 0.2354; 0.4812 0.0383 0.2289; 0.9813 0.0382 0.2288", "Zr": "0.4580 0.5862 0.7392; 0.9410 0.1060 0.7381; 0.4546 0.1057 0.7381; 0.7943 0.9135 0.6456; 0.2808 0.4310 0.6430; 0.7895 0.4313 0.6430; 0.2879 0.9260 0.6409; 0.6263 0.2489 0.5476; 0.1242 0.2530 0.5463; 0.1232 0.7536 0.5456; 0.6246 0.7536 0.5455; 0.4636 0.5746 0.4503; 0.9627 0.5763 0.4496; 0.4611 0.0799 0.4492; 0.9609 0.0799 0.4492; 0.3005 0.9007 0.3539; 0.8001 0.9016 0.3538; 0.2977 0.4077 0.3519; 0.7971 0.4077 0.3519; 0.1393 0.2251 0.2596; 0.6393 0.2250 0.2595; 0.1309 0.7406 0.2557; 0.6308 0.7407 0.2557", "Nb": "0.9524 0.5973 0.7386", "N": "0.9467 0.6087 0.6749"}}, "run_times": ["a crystal's r²SCAN+rVV10 relaxation in VASP, with steps from PET-MAD, 2 runs (12 atoms): 274 to 305 s each on 16 vCPUs (AMD EPYC).", "a search of the faces with the learned potential PET-MAD, 2 runs (72 atoms): 197 to 273 s each on 16 vCPUs (Intel Xeon).", "a film's r²SCAN+rVV10 relaxation in VASP, with steps from PET-MAD, 11 runs (72 atoms): 1,146 to 2,191 s each on 16 vCPUs (AMD EPYC, Intel Xeon).", "a search of the dopants' sites with the learned potential PET-MAD, 12 runs (72 atoms): 248 to 668 s each on 32 vCPUs (AMD EPYC, Intel Xeon).", "a search of the dopants' sites with the learned potential PET-MAD, 4 runs (72 atoms): 28 to 220 s each on 8 vCPUs (AMD EPYC).", "a film's single points in VASP, in r²SCAN+rVV10, r²SCAN, PBEsol and the LDA, with Bader's charges by critic2, 4 runs (72 atoms): 1,569 to 2,251 s each on 16 vCPUs (AMD EPYC).", "a film's one-shot HSE06 single point in VASP, after one in r²SCAN+rVV10, 4 runs (72 atoms): 1,098 to 1,966 s each on 32 vCPUs (AMD EPYC, Intel Xeon).", "a crystal's single points in VASP, in r²SCAN+rVV10, r²SCAN, PBEsol and the LDA, with Bader's charges by critic2, 2 runs (12 atoms): 263 to 319 s each on 8 vCPUs (AMD EPYC).", "a crystal's one-shot HSE06 single point in VASP, after one in r²SCAN+rVV10, 3 runs (12 atoms): 162 to 312 s each on 8 vCPUs (AMD EPYC).", "a crystal's r²SCAN+rVV10 relaxation in VASP, with steps from PET-MAD (12 atoms): 574 s on 8 vCPUs (AMD EPYC).", "a crystal's single points in VASP, in r²SCAN+rVV10, r²SCAN, PBEsol and the LDA, with Bader's charges by critic2 (12 atoms): 179 s on 16 vCPUs (AMD EPYC)."]}